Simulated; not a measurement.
{"formula": "Y4SnBiSe2", "space_group": "P2/m", "property": "electric field gradients and quadrupole couplings", "method": {"name": "r²SCAN+rVV10", "program": "dft", "known_error": "In our tests on 74 crystals, 83 quadrupole couplings of various elements lay typically 10% from the measured ones, and within 25% four times in five, though small ones can be far off."}, "notes": ["The gradients are for atoms at rest. Vzz is the tensor's principal value of largest size. A coupling is the size of eQVzz/h, for the isotope's tabulated quadrupole moment Q (Stone, IAEA, INDC(NDS)-0833, 2021, and for Bi arXiv:2503.19488). A site's number counts its element's sites in the structure's order. The gradients are calculated with harder PAW data than usual, which can change the gradients at elements other than Bi by about a tenth.", "Spin–orbit coupling is left out, which can move the gradients at and beside Sn and Bi. In our tests it moved some heavy elements' by next to nothing, and Bi's in Bi₂Se₃ by over half."], "caution": "Some of these results are doubtful; see the notes after them.", "structure": {"cell": {"a": 7.339, "b": 4.253, "c": 7.4, "beta": 109.61}, "sites": [["Y", "2m", 0.2591, 0, 0.7598], ["Y", "2n", 0.2566, 0.5, 0.2469], ["Sn", "1a", 0, 0, 0], ["Bi", "1f", 0, 0.5, 0.5], ["Se", "1e", 0.5, 0.5, 0], ["Se", "1g", 0.5, 0, 0.5]], "relaxed_in": "r²SCAN+rVV10", "starting_structure": "a calculated one from the Alexandria database"}, "values": {"sites": {"Y1": {"Vzz_1e21_V_per_m2": -1.31, "asymmetry": 0.43}, "Y2": {"Vzz_1e21_V_per_m2": 1.65, "asymmetry": 0.57}, "Sn": {"Vzz_1e21_V_per_m2": -0.76, "asymmetry": 0.88}, "Bi": {"Vzz_1e21_V_per_m2": 5.44, "asymmetry": 0.12, "Vzz_axis": "at 52° to its shortest bond (to Y)", "isotope": "209Bi", "quadrupole_coupling_size_MHz": 55.5, "highest_NQR_line_MHz": 9.25}, "Se1": {"Vzz_1e21_V_per_m2": -4.14, "asymmetry": 0.03}, "Se2": {"Vzz_1e21_V_per_m2": -4.57, "asymmetry": 0.19}}}, "ground_state": {"method": "r²SCAN+rVV10", "program": "dft", "energy_above_hull_meV_per_atom": 36, "magnetic_order": "none"}, "notes_on_the_results": {"notes": ["By Löwdin's projections, Bi's p orbital along the axis of Vzz holds 1.33 electrons, and the two across it 1.30 each on average. These counts move charge from anions to cations, so they compare only between sites with like neighbours, and to about 0.03 electron. In our tests an imbalance of under 0.2 electron followed the gradient poorly.", "At Y1, Y2, Sn, Se1 and Se2, a coarser mesh of k-points may change the gradient by up to a quarter, or by 0.04 × 10²¹ V/m² where it is small.", "Where the asymmetry is near 1, Vzz's sign and axis say little."]}, "run_times": {"this_property": ["r²SCAN+rVV10 single point with electric field gradients, 2 runs (8 atoms, 800 eV cutoff): 38 s (864 k-points) and 66 s (1,760 k-points) on 16 vCPUs (AMD EPYC).", "r²SCAN+rVV10 single point (8 atoms, 384 k-points): 21 s on 16 vCPUs (Intel Xeon).", "Together these used 33 vCPU-minutes."]}}